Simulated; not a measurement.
{"formula": "Mn2FeGeC", "space_group": "C2/m", "property": "magnetic ground state among collinear orders", "method": {"name": "r²SCAN", "program": "dft", "known_error": "On metals of V to Ni other than oxides and halides in our tests, it told rightly whether a magnet has a net moment or is an antiferromagnet in 82 of 96, made strong magnets' net moments 14% too large on average, and gave moments to 13 of 22 that have no magnetic order. Its competing phases and elements may have used any of our builds. Put on one zero, their energies agreed within 0.13 meV per atom in nine of ten, but about one magnetic run in fifty ended in another state."}, "notes": ["The moments are spins alone, and a site's is that within a sphere whose radius is about 0.4 of its atom's shortest bond.", "r²SCAN puts the magnetic metals Cr, Fe and Co too low in energy beside many of their compounds, so one that has been made can seem unstable, most of all where that element is among its competing phases.", "Plain r²SCAN's moments in the antiferromagnetic metals that we tested were about right where the measured ones are large, but 1 to 2 μB too high where those are about 2 μB or less. Plain r²SCAN also gives moments, small or large, to many metals that have no magnetic order."], "caution": "Some of these results are doubtful; see the notes after them.", "values": {"magnetic_order": "antiferromagnetic", "kind_of_order_is_decided_in_this_method": true, "net_moment_μB_per_formula_unit": 0.0, "site_moments_μB": {"Mn": [2.95, -2.95], "Fe": [2.42, -2.42]}, "list_of_orders": [{"order": "the ground state's order (spins opposed in half of the Fe–Mn pairs at 2.78 Å, half of the Mn–Mn pairs at 2.88 Å and all at 3.79 Å)", "energy_meV_per_magnetic_atom": -84}, {"order": "spins opposed in half of the Fe–Mn pairs at 2.78 Å, all of the Mn–Mn pairs at 2.88 Å and none at 3.79 Å", "energy_meV_per_magnetic_atom": -6.4}, {"order": "parallel spins", "energy_meV_per_magnetic_atom": 0}, {"order": "Fe opposed to Mn (spins opposed in all of the Fe–Mn pairs at 2.78 Å, none of the Mn–Mn pairs at 2.88 Å and none at 3.79 Å)", "energy_meV_per_magnetic_atom": 49}]}, "structure": {"cell": {"a": 5.681, "b": 5.62, "c": 3.851, "beta": 94.42}, "sites": [["Mn", "4e", 0.25, 0.25, 0], ["Fe", "2c", 0, 0, 0.5], ["Ge", "2d", 0, 0.5, 0.5], ["C", "2a", 0, 0, 0]], "relaxed_in": "r²SCAN", "starting_structure": "a calculated one from the Alexandria database"}, "ground_state": {"method": "r²SCAN", "program": "dft", "energy_above_hull_meV_per_atom": 69}, "notes_on_the_results": {"notes": ["By their coarse meshes of k-points, the list's energies can be several meV off.", "The crystal's relaxation began in space group P4/mmm with 5 atoms in the primitive cell, and didn't keep that symmetry.", "Spins are parallel out to 2.81 Å, and opposed in all of the Mn–Mn pairs at 2.84 Å and in all of the Fe–Mn pairs at 2.85 Å.", "This is the lowest state found from 14 collinear starts. The list's distances and energies, per Mn or Fe atom, are from rougher runs with fewer k-points, on the structure relaxed from parallel spins. With the two compared states relaxed and with the full k-points, this state lies 116 meV per Mn or Fe atom below parallel spins. The list leaves out further states, from +46 up."]}}